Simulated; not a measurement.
{"step": "Ru(CH2CHCHCH2)(PhEt)* → Ru(PhEt)* + CH2CHCHCH2*", "covered_by": "H*, 12 in the cell, or 7.5 a nm²", "abbreviations": {"PhEt": "ethylbenzene, C8H10"}, "face": "Ru(0001)", "about": "Part of a network of reactions for the thermal atomic layer deposition of Ru on itself. The slab was cut from the crystal at rev-vdW-DF2's lattice (a = 2.711, c = 4.276 Å), and is 6.4 Å thick, with its lowest 50% of atoms held. In rev-vdW-DF2's tests of this slab with Cl, CO and an adatom, a finer k-mesh than the energies' moved an energy of adsorption by up to 0.01 eV (0.5%), a wider cell (where the site was the same) by 0.01 eV (0.6%), and more held layers by 0.07 eV (3.3%), where the percentages are of those energies' mean size.", "method": "Plane-wave PAW DFT in our DFT code. rev-vdW-DF2 made the structures and vibrations, from starts that learned potentials proposed, and r²SCAN+rVV10, optB88-vdW and RPBE are single points on those structures. optB88-vdW is close kin to rev-vdW-DF2, so their agreement shows little. RPBE has no dispersion, so it binds large fragments too weakly, to the slab and to each other. A star marks what is adsorbed. Energies are electronic, with no zero-point energy unless they say so. PET-MAD ran with D3 dispersion. The slab is Ru100, with its lowest 50 atoms held, in a cell of 1.59 nm² by 25 Å, with a dipole correction. Its k-mesh is 2×2 shifted for structures and 3×3 shifted for energies, which are extrapolated from a Gaussian smearing of 0.2 eV. Each energy had a search for lower electronic states. rev-vdW-DF2's also tested for a magnet, and the other methods have spin only where it found one. In a bond or a structure the slab's atoms are marked (s) and the layer's (l), and z is from the slab's highest atom under the layer alone. Atoms count as bonded within 1.22 times the sum of their covalent radii plus 0.1 Å, and hollows of different stacking aren't told apart. Wavenumbers are with the slab held still, so by the reduced mass the stretch of a bond to one of its atoms is too low, by up to about half where that atom is much the lighter. The layer is held still too, so the stretch of a heavy atom's bond to one of its light atoms can be several times too low. The layer's copies are spectators, and whatever the equation names is added to them. Every structure has that same count, which stay whole on the slab but are arranged anew, and its energy is taken against the layer alone, as its own search arranged it, which needn't be the lowest way. What is added can squeeze the spectators into the rest of a small cell, which can cost more than on a wide face at this coverage. Only a metal atom that is added, bare or in a complex, may bond to spectators, and not if one of its ligands is their like. Any other bond to one counts as another species, and so as another step. Whether such a layer would form, or last at a process's temperature, isn't tested here. Each reactant and product is at its lowest found, in a cell of its own with the whole layer. But Ru(CH2CHCHCH2)(PhEt)* was sought by landing the free molecule, so a lower form may lie behind a barrier. A path may pass through such a form, and the values still count from the given one.", "the_layer_alone_in_rev-vdW-DF2": {"copies_by_their_bonds": {"H to 3 Ru": 12}}, "search": "The learned potential PET-MAD began 64 scans, tried tops in 192 further arrangements of the spectators, and refined the lowest. Another search began from a low pose of Ru(CH2CHCHCH2)(PhEt)* that DFT had relaxed. DFT tried only the lowest few paths, and a lower one may exist. Moves between sites, of the spectators too, are taken to be faster than the step.", "known_errors": ["Against 15 barriers of small molecules on Ru, Rh, Ir and NiAl, derived from measurements (three are those of functionals that match molecular beams, one of them RPBE), the mean absolute error was 0.41 eV (46% of the mean size) in rev-vdW-DF2, 0.50 (55%) in r²SCAN+rVV10, 0.35 (39%) in optB88-vdW and 0.16 (18%) in RPBE. On average rev-vdW-DF2 put the 7 from the gas 0.56 eV (77%) too low, the 5 splittings on the surface 0.29 eV (31%) too low and the 3 recombinations 0.28 eV (22%) too high. In rev-vdW-DF2, 29 differences between them of over 0.2 eV (0.87 on average) were 58% off, and 86% had the right sign. So rev-vdW-DF2 missed our pass mark (0.2 eV and 25%, with differences under 50% off and 85% right in sign). RPBE met it. Trends between faces are barely tested. No measured case had a halogen, a precursor or a large ligand, or was on Mo or a silicide.", "In all 26 whole reactions that were checked against tabulated enthalpies (of metal halides, carbonyls and RuO₄), all four methods put the way from the gaseous precursor to the film too far uphill, by a mean 1.6 to 1.9 eV a molecule (47% to 57% of the mean size). Their spread doesn't show this error, and how it's shared among the steps is unknown.", "That check is of clean faces. Among spectators only two values were checked, water's binding among O on Ru and CO's barrier to burning among O on Rh (with 0.44 of a layer, against the measured 0.5), and the mean absolute error was 0.18 eV (20% of the mean size) in rev-vdW-DF2, 0.33 (37%) in r²SCAN+rVV10, 0.18 (21%) in optB88-vdW and 0.27 (30%) in RPBE. These are too few for a pass.", "A lower arrangement may exist. A fragment that is no step's reactant has seldom had such a start.", "Of 161 random states and tops on covered faces, a search twice as long from another seed found one lower by over 0.1 eV for 29 (18%), by 1.12 eV at most, and only a higher one for 25. It found one for 1 of the 2 that had none.", "In 14 random cases with no spin in the narrower cells, VASP's r²SCAN+rVV10 gave the saddles' heights over their two ends within 0.008 eV of this program's on average (1.0% of their mean size), and 0.04 eV at worst."], "outcome": "The top is a saddle that was converged on DFT's forces, with a negative curvature along its mode. DFT relaxations from its two sides gave the structures before and after it. Those could stop at 0.05 eV/Å, so either may be a shelf and no true minimum. It's the highest point of a path of several stages, not all of which DFT followed.", "top_above_the_reactants_eV": {"covered": {"rev-vdW-DF2": 1.11, "r²SCAN+rVV10": 1.08, "optB88-vdW": 1.13, "RPBE": 1.42, "range": "0.34 eV, 29% of their mean size (0.05 eV without RPBE)"}, "clean": {"rev-vdW-DF2": 0.65, "r²SCAN+rVV10": 0.56, "optB88-vdW": 0.75, "RPBE": 1.2}}, "top_above_the_free_molecule_eV": {"covered": {"rev-vdW-DF2": -2.11, "r²SCAN+rVV10": -2.59, "optB88-vdW": -2.0, "RPBE": 1.09, "range": "3.68 eV, 189% of their mean size (0.59 eV without RPBE)", "signs": "differ, but only by RPBE's"}, "clean": {"rev-vdW-DF2": -2.87, "r²SCAN+rVV10": -3.45, "optB88-vdW": -2.66, "RPBE": 0.46}}, "rise_of_the_top_from_the_clean_face_eV": {"rev-vdW-DF2": 0.76, "r²SCAN+rVV10": 0.86, "optB88-vdW": 0.66, "RPBE": 0.62, "range": "0.24 eV, 33% of their mean size (0.20 eV without RPBE)", "signs": "agree"}, "entrance": "PET-MAD pressed the molecule through the layer onto the slab and lifted it off in several ways, and DFT relaxed only the highest point of the lowest one or two, with the height of its centre held and springs that keep its bonds from stretching far, which can raise it. A point whose layer then moved by over 0.8 Å is passed over, so the easiest way in may be lower. It lay 2.9 Å from the slab, and at -0.65 eV against the free molecule in rev-vdW-DF2. So no clear barrier over the gas was seen, but the potential may hide one further in.", "rates": {"about": "By transition-state theory, at kT/h over the highest in free energy of the top and the two sides, with no tunnelling, diffusion or count of equivalent paths. Where two fragments meet, a constant is per site, and is to be multiplied by both coverages. The adsorbate's atoms vibrate harmonically on a rigid slab, with imaginary modes and those under 50 cm⁻¹ raised to that, which understates the entropy of what is loosely bound. They leave out the layer's own vibrations and the entropy of its arrangements. The products apart have no energy here, so no rise to them is counted.", "°C": [200, 300, 400], "forward": {"rev-vdW-DF2_zero_point_change_to_the_top_eV": -0.05, "rev-vdW-DF2_prefactor_over_the_top_at_300_°C_per_s": "9.6e+11", "log10_rate_constant_per_s": {"rev-vdW-DF2": [0.7, 2.7, 4.1], "r²SCAN+rVV10": [0.9, 2.9, 4.3], "optB88-vdW": [0.5, 2.5, 3.9], "RPBE": [-2.6, 0.0, 1.8], "range": [3.5, 2.9, 2.5], "range_without_RPBE": [0.4, 0.4, 0.4]}}, "from_the_gas": {"about": "Of an ideal gas that is trapped at every collision, and then either leaves or takes this step, on 15 sites a nm². It assumes a free way to where the path begins, which may be a ready hole in the layer, so the real chance may be orders of magnitude lower.", "collisions_per_site_and_s_at_10_Pa": [5000.0, 4500.0, 4200.0], "log10_chance_per_collision_if_the_way_in_is_free": {"rev-vdW-DF2": [0.0, 0.0, 0.0], "r²SCAN+rVV10": [0.0, 0.0, 0.0], "optB88-vdW": [0.0, 0.0, 0.0], "RPBE": [-16.5, -14.6, -13.2], "range": [16.5, 14.6, 13.2], "range_without_RPBE": [0.0, 0.0, 0.0]}}}, "in_rev-vdW-DF2": {"apart": {"Ru(CH2CHCHCH2)(PhEt)*": "Ru to 3 Ru; C to 1 Ru (×6)"}, "along_the_path": {"before": {"eV_against_the_top_on_the_structures_mesh": -0.51, "parting_Ru1–C7_Å": 2.24, "bonded": "Ru to 4 Ru; C to 1 Ru (×8); C to 2 Ru"}, "top": {"eV_against_the_top_on_the_structures_mesh": 0.0, "parting_Ru1–C7_Å": 3.08, "bonded": "Ru to 3 Ru; C to 1 Ru (×6); C to 2 Ru; H to 1 Ru"}, "after": {"eV_against_the_top_on_the_structures_mesh": -0.63, "parting_Ru1–C7_Å": 4.01, "bonded": "Ru to 3 Ru; C to 1 Ru (×5); C to 2 Ru (×2)"}}, "at_the_top": {"bonds_to_the_slab_Å": {"Ru1–Ru(s)": [2.29, 2.55, 2.59], "C2–Ru(s)": [2.22], "C5–Ru(s)": [2.3], "C7–Ru(s)": [2.2], "C9–Ru(s)": [2.27, 2.37], "H10–Ru(s)": [2.01], "C24–Ru(s)": [2.43], "C26–Ru(s)": [2.21], "C28–Ru(s)": [2.41]}, "own_bonds_Å": {"C2–C5": 1.42, "C5–C7": 1.46, "C7–C9": 1.45, "C12–C16": 1.53, "C16–C19": 1.5, "Ru1–C20": 2.16, "C19–C20": 1.43, "Ru1–C22": 2.16, "C20–C22": 1.46, "C22–C24": 1.49, "C24–C26": 1.43, "C19–C28": 1.42, "C26–C28": 1.47}, "bader_charge_e": -0.6, "bader_charges_e": {"Ru1": 0.2, "C2": -0.14, "C5": -0.09, "C7": -0.11, "C9": -0.24, "C12": 0.03, "C16": 0.05, "C19": -0.01, "C20": -0.14, "C22": -0.14, "C24": -0.13, "C26": -0.11, "C28": -0.13}, "work_function_eV": {"the_layer_alone": 5.31, "with_it": 4.05}, "wavenumbers_cm-1": "56i 40 74 86 94 117 121 131 136 154 178 192 229 248 290 292 313 341 343 375 385 436 472 474 520 555 557 584 691 693 713 714 735 743 783 809 814 839 849 862 897 901 953 962 977 1010 1026 1042 1044 1053 1087 1109 1118 1143 1201 1230 1248 1280 1303 1320 1324 1359 1366 1367 1374 1393 1406 1427 1441 1442 1454 2519 2842 2919 2934 2946 2988 2989 2993 2998 3008 3011 3013 3016 3023 3028 3075", "to_the_nearest_spectators_Å": ["H18–H(l) 2.34", "H11–H(l) 2.49", "H18–H(l) 2.51"], "structure_Å": "Ru1 0.00 0.00 1.83; C2 1.22 -4.60 2.21; H3 0.38 -5.21 2.56; H4 2.20 -5.05 2.41; C5 1.06 -3.20 2.24; H6 0.08 -2.82 2.55; C7 2.12 -2.20 2.21; H8 1.98 -1.31 2.85; C9 3.48 -2.55 1.85; H10 3.73 -3.65 1.95; H11 4.28 -1.97 2.32; C12 1.32 4.69 3.94; H13 2.31 4.90 4.37; H14 1.18 5.37 3.10; H15 0.56 4.92 4.70; C16 1.24 3.23 3.51; H17 1.54 2.56 4.33; H18 2.00 3.05 2.71; C19 -0.09 2.77 2.99; C20 -0.55 1.45 3.33; H21 -0.18 1.02 4.26; C22 -1.75 0.93 2.69; H23 -2.23 0.06 3.15; C24 -2.74 1.90 2.16; H25 -3.78 1.65 2.38; C26 -2.38 3.29 2.13; H27 -3.12 4.03 2.45; C28 -0.96 3.64 2.29; H29 -0.74 4.71 2.37; Ru(s) 1.09 0.85 0.00; Ru(s) -0.42 -1.69 -0.03; Ru(s) -1.74 0.69 0.04; Ru(s) 1.00 -4.00 0.09; Ru(s) 2.35 -1.64 0.10; Ru(s) 3.76 -3.96 -0.03; Ru(s) -3.02 3.05 0.03; Ru(s) -0.33 3.12 0.02; H(l) 2.35 4.63 1.01; H(l) 5.08 -0.02 1.01; H(l) 3.71 2.28 1.06"}}, "doubts": ["Some of these results are doubtful; see the notes after them."], "notes_on_the_results": {"doubts": ["Ru(CH2CHCHCH2)(PhEt)* on the clean face is 0.16 eV higher in rev-vdW-DF2 in the lowest pose found with no bond past the usual limit."]}, "run_times": ["a search for a fragment's layers with the learned potential PET-MAD (138 atoms): 2,236 s on 16 vCPUs (AMD EPYC).", "anneals by molecular dynamics, and relaxations with a learned potential, and not DFT (112 atoms): 96 s on one shared H100.", "relaxations with a learned potential, and not DFT (112 atoms): 1 s on one shared H100.", "rev-vdW-DF2 relaxation of a slab in our DFT code, 4 runs (112 atoms): 59 to 76 s each on 16 vCPUs (AMD EPYC).", "rev-vdW-DF2 single point on a slab in our DFT code, with a search for lower electronic states, 4 runs (112 to 141 atoms): 41 to 1,049 s each on 16 vCPUs (AMD EPYC).", "a search for a fragment's poses with the learned potential PET-MAD (129 atoms): 1,349 s on 16 vCPUs (AMD EPYC).", "a search for a step's saddles with the learned potential PET-MAD, 3 runs (129 to 141 atoms): 3,543 to 8,186 s each on 16 vCPUs (AMD EPYC, Intel Xeon).", "a search for a fragment's poses among spectators with the learned potential PET-MAD (141 atoms): 1,315 s on 16 vCPUs (AMD EPYC).", "rev-vdW-DF2 search for a saddle and its ends in our DFT code, with the learned potential PET-MAD choosing the steps, 2 runs (141 atoms): 3,528 to 11,934 s each on 16 vCPUs (AMD EPYC, Intel Xeon).", "r²SCAN+rVV10 single point on a slab in our DFT code, with a search for lower electronic states, 2 runs (112 to 141 atoms): 263 to 608 s each on 16 vCPUs (AMD EPYC, Intel Xeon).", "optB88-vdW single point on a slab in our DFT code, with a search for lower electronic states, 2 runs (112 to 141 atoms): 109 to 121 s each on 16 vCPUs (AMD EPYC).", "RPBE single point on a slab in our DFT code, with a search for lower electronic states, 2 runs (112 to 141 atoms): 62 to 91 s each on 16 vCPUs (AMD EPYC).", "rev-vdW-DF2 force constants of an adsorbate by finite differences in our DFT code, 5 runs (141 atoms): 1,405 to 2,871 s each on 16 vCPUs (AMD EPYC, Intel Xeon)."]}